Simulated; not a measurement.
{"formula": "VCo5Ir6", "space_group": "Immm", "property": "altermagnetism and spin splitting", "method": {"name": "r²SCAN", "program": "dft", "known_error": "Its classing of a given order agreed with a second analysis for all 137 antiferromagnets in our tests, so it is as sure as the calculated order and structure."}, "notes": ["The values leave out spin–orbit coupling.", "The remaining notes are on the crystal's structure and ground state.", "r²SCAN puts the magnetic metals Cr, Fe and Co too low in energy beside many of their compounds, so one that has been made can seem unstable, most of all where that element is among its competing phases.", "r²SCAN can give a metal moments that are too large, or that the real one lacks, and can choose the wrong order."], "values": {"is_altermagnet": false, "largest_spin_moment_within_a_sphere_μB": 2.14}, "structure": {"cell": {"a": 3.796, "b": 7.117, "c": 11.377}, "sites": [["V", "2a", 0, 0, 0], ["Co", "2d", 0.5, 0, 0.5], ["Co", "4i", 0, 0, 0.3339], ["Co", "4j", 0.5, 0, 0.1631], ["Ir", "4h", 0, 0.2509, 0.5], ["Ir", "8l", 0, 0.2495, 0.1668]], "relaxed_in": "r²SCAN", "starting_structure": "a calculated one from the Alexandria database"}, "ground_state": {"method": "r²SCAN", "program": "dft", "energy_above_hull_meV_per_atom": 99, "magnetic_order": "antiferromagnetic"}, "notes_on_the_results": {"notes": ["In the calculated order, spins are parallel out to 2.72 Å, and opposed in all of the Co2–Co3 pairs at 3.56 Å and in none of the Co3–Co3 pairs at 3.71 Å. An element's sites are numbered as they come in the structure. The real crystal's pattern can be another.", "It isn't an altermagnet, since a translation takes one spin's atoms to the other's, which makes the two spins' bands the same at every k-point. None of the orders that were searched is one."]}}